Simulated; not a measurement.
{"formula": "ScTaN2", "space_group": "P6_3/mmc", "property": "surface energy and work function", "of": {"face": "(1 0 -1 1)", "termination": "half a plane of Sc, with Ta at 0.21 Å beneath it as cut"}, "method": {"name": "r²SCAN on a slab", "program": "dft", "known_error": "In our r²SCAN tests, work functions were 0.2 eV too low on average and up to 0.7 (37 faces of 16 crystals), and five elements' mean surface energies within 21% of measurement; compounds' are untested."}, "notes": ["The surface stress is rough: in our test on one face of a metal, it went from 0.8 to 1.9 N/m with the mesh and the thickness.", "The cut leaves half of one plane on each side, and a face that ends in a whole plane can have very different values.", "The slab is bare and stoichiometric. A learned potential (PET-OMat) chose its cut and starting positions, from which r²SCAN relaxed it. A reconstruction may have been missed, and no other thickness was tried.", "The values leave out spin–orbit coupling."], "caution": "The crystal's structure or ground state is in some doubt; see the notes after the results.", "values": {"surface_energy_J_per_m2": 2.72, "work_function_eV": 3.45, "tensile_surface_stress_averaged_over_directions_N_per_m": 1.7, "outer_atoms_move_out_from_slab_middle_A": {"Sc": -0.13}}, "structure": {"cell": {"a": 3.058, "c": 10.591}, "sites": [["Sc", "2a", 0, 0, 0], ["Ta", "2c", "1/3", "2/3", 0.25], ["N", "4f", "1/3", "2/3", 0.6241]], "relaxed_in": "r²SCAN", "starting_structure": "a calculated one from the Materials Project", "slab": {"atoms": 64, "thickness_A": 10.3, "surface_cell": {"a": 3.06, "b": 21.83, "gamma": 90.0}}}, "ground_state": {"method": "r²SCAN", "program": "dft", "energy_above_hull_meV_per_atom": 0, "magnetic_order": "none"}, "notes_on_the_results": {"notes": ["The cut breaks 21.0 Sc–Ta (3.18 Å), 15.0 Sc–N (2.20 Å), 12.0 Sc–Sc (3.06 Å), 12.0 Ta–N (2.21 Å) and 12.0 Ta–Ta (3.06 Å) bonds per nm², for the two new faces together.", "Another cut of this face gives 2.56 J/m², as the mean of its two sides.", "The remaining notes are on the crystal's structure and ground state.", "The ground state's bands, in r²SCAN, touch or overlap only slightly, and that functional can close a real gap."]}, "run_times": {"this_property": ["The learned potential PET-OMat, first guess at the structure, which DFT may not use (8 atoms): 14 s on 4 vCPUs (AMD EPYC).", "The learned potential PET-OMat, screening and relaxations of candidate slabs, 3 runs (at most 112 atoms): from 26 s (1 face) to 2.0 min (15 faces) on 16 vCPUs, summing to 3.5 min.", "r²SCAN relaxation in a fixed cell (32 atoms, 48 k-points, cell with vacuum, 5 steps): 29 s on 16 vCPUs (Intel Xeon).", "r²SCAN relaxation in a fixed cell (16 atoms, 84 k-points, cell with vacuum, 6 steps): 28 s on 4 vCPUs (Intel Xeon 6975P-C).", "r²SCAN single point, 6 runs: from 35 s (16 atoms, 198 k-points, cell with vacuum) to 2.4 min (16 atoms, 1,404 k-points) on 4 vCPUs, summing to 7.0 min.", "r²SCAN relaxation in a fixed cell, 2 runs (cell with vacuum): 96 s (32 atoms, 48 k-points, 6 steps) and 1.9 min (64 atoms, 24 k-points, 7 steps) on 16 vCPUs (Intel Xeon).", "r²SCAN single point, 2 runs (cell with vacuum): 1.7 min (32 atoms, 90 k-points) and 3.1 min (64 atoms, 54 k-points) on 16 vCPUs (Intel Xeon).", "Together these used 3.8 vCPU-hours.", "These runs were for 4 cuts of its faces together."]}}